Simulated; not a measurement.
{"formula": "Ca3SbAs", "space_group": "Pmmn", "property": "band gap under pressure", "method": {"name": "r²SCAN+rVV10, from cells of slightly less and more volume with the shape and atoms relaxed, at 0 K", "program": "dft", "known_error": "In our tests of r²SCAN on nine mostly stiff crystals without moments, the gap's dE/d ln V was on average 1.0 eV from the measured one and its dE/dP 7 meV per GPa, though a soft crystal's error per GPa can be many times that."}, "notes": ["The slopes leave out spin–orbit coupling, which can change them.", "The remaining notes are on the crystal's structure and ground state.", "Without spin–orbit coupling, a narrow gap in r²SCAN+rVV10 of a compound of Sb, Te, Hg or Tl can be too wide as well as too narrow."], "structure": {"origin_choice": 2, "cell": {"a": 4.525, "b": 7.194, "c": 9.097}, "sites": [["Ca", "2a", 0.25, 0.25, 0.0707], ["Ca", "4e", 0.25, 0.0124, 0.6632], ["Sb", "2b", 0.25, 0.75, 0.1505], ["As", "2a", 0.25, 0.25, 0.3941]], "relaxed_in": "r²SCAN+rVV10", "starting_structure": "a calculated one from the Alexandria database"}, "values": {"gap_slope_with_pressure_meV_per_GPa": -32.4, "gap_slope_with_log_volume_eV": 1.37, "least_direct_gap_slope_with_log_volume_eV": 1.37, "hydrostatic_bulk_modulus_GPa": 42.4}, "ground_state": {"method": "r²SCAN+rVV10", "program": "dft", "energy_above_hull_meV_per_atom": 6, "band_gap_eV": 1.02, "band_gap_with_spin_orbit_eV": 0.97, "magnetic_order": "none"}, "notes_on_the_results": {"notes": ["With 2% less and more volume (steps of 0.02 in ln V), and the shape and atoms relaxed, the pressure changes by +0.88 and −0.82 GPa, which is a bulk modulus of 42.4 GPa. Each 1% of volume changes a by 0.22%, b by 0.42% and c by 0.36%.", "The r²SCAN+rVV10 gap changes by −28 meV when squeezed and by +27 meV when stretched, so dE/d ln V is 1.37 eV and dE/dP is −32.4 meV per GPa.", "The gap stays direct, so the least direct gap has nearly the same slope."]}, "run_times": {"this_property": ["r²SCAN+rVV10 relaxation in a fixed cell, 6 runs (10 atoms, 120 k-points): from 11 s (1 step) to 21 s (4 steps) on 16 vCPUs (AMD EPYC), summing to 98 s.", "r²SCAN+rVV10 single point with band energies (10 atoms, 90 k-points, bands at 39 k-points): 9 s on 16 vCPUs (AMD EPYC).", "r²SCAN+rVV10 single point with band energies, 2 runs (10 atoms, 36 k-points, bands at 39 k-points): 23 s each on 4 vCPUs (AMD EPYC).", "Together these used 32 vCPU-minutes."]}}